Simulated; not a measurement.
{"formula": "LaScO3", "space_group": "Pnma", "property": "the gap and the moments in a hybrid functional", "method": {"name": "a hybrid functional, starting from the crystal as relaxed in r²SCAN", "program": "dft", "settings": {"hybrid": "B3LYP"}, "run_in": "B3LYP", "as_run": ["The DFT code calculated the crystal as relaxed in r²SCAN, with no atom moved, in B3LYP, which has 20% exact exchange at every range, with parameters fitted to molecules."], "in_general": "Bands and any moments are made self-consistent in the hybrid from the ground state's magnetic order, with atoms held and without spin–orbit coupling. The less a crystal screens, the more exact exchange it needs. In our tests against 125 nonmagnetic solids' measured gaps, HSE06 was mostly nearer where PBE0 gave under 5 eV, which averaged 0.5 too wide. PBE0 was nearer above. Beyond 6.5 eV both fell short. The DFT code gives the levels and the moments, and our own scripts find the band edges among them."}, "notes": ["The DFT code calculated the crystal as relaxed in r²SCAN, with no atom moved, in B3LYP, which has 20% exact exchange at every range, with parameters fitted to molecules."], "structure": {"cell": {"a": 5.796, "b": 8.097, "c": 5.678}, "sites": [["La", "4c", 0.0438, 0.25, 0.4891], ["Sc", "4a", 0, 0, 0], ["O", "4c", 0.4679, 0.25, 0.598], ["O", "8d", 0.2042, 0.5522, 0.7043]], "relaxed_in": "r²SCAN", "starting_structure": "a measured one from the Crystallography Open Database"}, "values": {"band_gap_by_B3LYP_in_eV": 6.12}, "notes_on_the_results": {"notes": ["Band gap (B3LYP): 6.12 eV, direct, at Γ. r²SCAN's own gap is 4.50 eV, and direct."]}, "run_times": {"this_calculation": ["B3LYP single point with band energies (20 atoms, 24 k-points, bands at 6 k-points): 49 s on 16 vCPUs (AMD EPYC)."]}}